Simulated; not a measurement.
{"series": "Capture at the (0/-1) level of Be_Ga in wurtzite GaN, alone and with a neighbouring defect", "what_changes": "the neighbour", "about": "These values are gathered from the members' own records, and the series may have further members that aren't given here. A pair of members is compared in the methods that have both. The methods disagree on it if two put it in opposite orders, each by more than any stated margin, and it's otherwise too close to tell if one is within that margin. Signs are counted likewise. A percentage is null where the mean size is within the margin. Agreement between methods doesn't show that they're right.", "quantities": [{"quantity": "the level above the valence band, in eV", "methods_and_checks": ["DFT, in supercells of 120 to 224 sites, with the screened hybrid HSE06, r²SCAN with 1/ε∞ of exact exchange (DD-r²SCAN), the middle-range hybrid HISS and plain r²SCAN. Each has its own band edges and its own curves, along the line between the two charges' minima. A small v is a vacancy. HSE06's levels passed their lab check, missing 55 measured ones, mostly in Si, Ge and GaN, by 0.13 eV on average (10% of the gap), while HISS's and r²SCAN's failed it. HSE06's differences within a host missed by 0.14 eV, nearly their own mean size, its only three in oxides were about 0.4 eV too shallow, and no gate oxide or silicon nitride was checked."], "members": [{"member": "Be_Ga", "note": "Its own record has further notes. It's outside the gap in r²SCAN.", "HSE06": 0.42, "DD-r²SCAN": 0.73, "HISS": 0.9, "r²SCAN": -0.06}, {"member": "Be_Ga–v_Ga", "note": "Its own record has further notes.", "HSE06": 1.05, "DD-r²SCAN": 1.36, "HISS": 1.57}, {"member": "Be_Ga–Be_Ga", "note": "0 is never the stable charge. Its own record has further notes. It's outside the gap in r²SCAN."}, {"member": "B_Ga–Be_Ga", "note": "Its own record has further notes.", "HSE06": 0.95, "HISS": 1.44}, {"member": "Be_Ga–F_N", "note": "0 is never the stable charge.", "HSE06": 2.69, "DD-r²SCAN": 2.94, "HISS": 3.14, "r²SCAN": 2.12}, {"member": "Be_Ga–F_i", "note": "Its own record has further notes.", "HISS": 1.89, "r²SCAN": 0.86}, {"member": "Be_Ga–Mg_Ga", "note": "0 is never the stable charge. Its own record has further notes. It's outside the gap in r²SCAN.", "HSE06": 0.31, "DD-r²SCAN": 0.29, "HISS": 0.58, "r²SCAN": -0.54}, {"member": "Al_Ga–Be_Ga", "note": "It's outside the gap in r²SCAN.", "HSE06": 0.44, "DD-r²SCAN": 0.75, "HISS": 0.92, "r²SCAN": -0.05}, {"member": "Be_Ga–P_N", "HSE06": 1.14, "DD-r²SCAN": 1.36, "HISS": 1.43}, {"member": "Be_Ga–Ca_Ga", "note": "Its own record has further notes.", "HSE06": 0.84, "r²SCAN": 0.09}, {"member": "Be_Ga–Sc_Ga", "note": "It's outside the gap in r²SCAN.", "HSE06": 0.47, "HISS": 0.97, "r²SCAN": -0.01}, {"member": "Be_Ga–Mn_Ga", "HSE06": 1.32, "DD-r²SCAN": 1.48, "HISS": 1.36, "r²SCAN": 1.23}, {"member": "Be_Ga–Fe_Ga", "note": "Its own record has further notes.", "HSE06": 0.63, "DD-r²SCAN": 0.88, "HISS": 0.99}, {"member": "Be_Ga–Zn_Ga", "note": "0 is never the stable charge. Its own record has further notes. It's outside the gap in r²SCAN.", "HISS": 0.7}, {"member": "As_N–Be_Ga", "HSE06": 1.39, "DD-r²SCAN": 1.61, "HISS": 1.69, "r²SCAN": 0.94}, {"member": "Be_Ga–Cd_Ga", "note": "0 is never the stable charge. Its own record has further notes. It's outside the gap in r²SCAN.", "HSE06": 0.47, "HISS": 0.74}, {"member": "Be_Ga–In_Ga", "note": "It's outside the gap in r²SCAN.", "HSE06": 0.44, "DD-r²SCAN": 0.76, "HISS": 0.93, "r²SCAN": -0.04}]}, {"quantity": "the mean of the two charges' relaxation energies, in eV", "methods_and_checks": ["DFT, in supercells of 120 to 224 sites, with the screened hybrid HSE06, r²SCAN with 1/ε∞ of exact exchange (DD-r²SCAN), the middle-range hybrid HISS and plain r²SCAN. Each has its own band edges and its own curves, along the line between the two charges' minima. A small v is a vacancy. These missed their lab check: 20 in HSE06, mostly in GaN, were too large by 0.17 eV on average (53% of their mean), as an offset and not a factor, though changes within a host were good to 28%."], "members": [{"member": "Be_Ga", "note": "Its own record has further notes. HSE06's, DD-r²SCAN's, HISS's and r²SCAN's rest on an extended curve.", "HSE06": 1.04, "DD-r²SCAN": 1.15}, {"member": "Be_Ga–v_Ga", "note": "Its own record has further notes. In HSE06, DD-r²SCAN and HISS Be_Ga–v_Ga(-1) changes its electronic state on the way to the conduction band, probably as its remaining hole hops to the carrier's atom.", "HISS": 0.7, "r²SCAN": 0.33}, {"member": "Be_Ga–Be_Ga", "note": "0 is never the stable charge. Its own record has further notes. HSE06's, DD-r²SCAN's and r²SCAN's rest on an extended curve. In HISS the relaxation energy of Be_Ga–Be_Ga(-1) is from a calculated point that the curves leave out, where the carrier has partly spread. In r²SCAN the relaxation energy of Be_Ga–Be_Ga(0) is from a calculated point that the curves leave out, where the carrier has partly spread.", "DD-r²SCAN": 2.35, "HISS": 2.6, "r²SCAN": 1.8}, {"member": "B_Ga–Be_Ga", "note": "Its own record has further notes. HSE06's, DD-r²SCAN's, HISS's and r²SCAN's rest on an extended curve.", "HSE06": 1.13, "DD-r²SCAN": 1.13, "HISS": 1.27, "r²SCAN": 0.88}, {"member": "Be_Ga–F_N", "note": "0 is never the stable charge.", "HSE06": 1.05, "DD-r²SCAN": 1.1}, {"member": "Be_Ga–F_i", "note": "Its own record has further notes. HSE06's, DD-r²SCAN's, HISS's and r²SCAN's rest on an extended curve.", "HSE06": 2.55, "DD-r²SCAN": 2.57, "HISS": 3.0, "r²SCAN": 1.99}, {"member": "Be_Ga–Mg_Ga", "note": "0 is never the stable charge. Its own record has further notes. HSE06's, HISS's and r²SCAN's rest on an extended curve. In HSE06 and DD-r²SCAN the relaxation energy of Be_Ga–Mg_Ga(0) is from a calculated point that the curves leave out, where the carrier has partly spread.", "HSE06": 2.06, "DD-r²SCAN": 2.05, "HISS": 2.58}, {"member": "Al_Ga–Be_Ga", "note": "HSE06's, DD-r²SCAN's, HISS's and r²SCAN's rest on an extended curve.", "HSE06": 1.05, "DD-r²SCAN": 1.16, "HISS": 1.27}, {"member": "Be_Ga–P_N", "HISS": 0.69, "r²SCAN": 0.44}, {"member": "Be_Ga–Ca_Ga", "note": "Its own record has further notes. HSE06's, DD-r²SCAN's, HISS's and r²SCAN's rest on an extended curve. In HSE06 the relaxation energy of Be_Ga–Ca_Ga(-1) is from a calculated point that the curves leave out, where the carrier has partly spread.", "HSE06": 2.24, "DD-r²SCAN": 2.32, "HISS": 2.76}, {"member": "Be_Ga–Sc_Ga", "note": "HSE06's, DD-r²SCAN's, HISS's and r²SCAN's rest on an extended curve.", "HSE06": 1.05, "DD-r²SCAN": 1.13}, {"member": "Be_Ga–Mn_Ga", "DD-r²SCAN": 0.69, "HISS": 0.78, "r²SCAN": 0.63}, {"member": "Be_Ga–Fe_Ga", "note": "Its own record has further notes. HSE06's, DD-r²SCAN's and r²SCAN's rest on an extended curve.", "DD-r²SCAN": 0.85, "HISS": 0.94}, {"member": "Be_Ga–Zn_Ga", "note": "0 is never the stable charge. Its own record has further notes. HSE06's rests on an extended curve. In HSE06 and DD-r²SCAN the relaxation energy of Be_Ga–Zn_Ga(0) is from a calculated point that the curves leave out, where the carrier has partly spread. In HISS the relaxation energy of Be_Ga–Zn_Ga(-1) is from a calculated point that the curves leave out, where the carrier has partly spread.", "HSE06": 2.13, "DD-r²SCAN": 2.08, "HISS": 2.51}, {"member": "As_N–Be_Ga", "DD-r²SCAN": 0.6}, {"member": "Be_Ga–Cd_Ga", "note": "0 is never the stable charge. Its own record has further notes.", "DD-r²SCAN": 2.0, "HISS": 2.42}, {"member": "Be_Ga–In_Ga", "note": "HSE06's, DD-r²SCAN's, HISS's and r²SCAN's rest on an extended curve.", "DD-r²SCAN": 1.13, "HISS": 1.25}]}, {"quantity": "the classical barrier to capturing an electron, in eV, where the level is in the gap and the curves give one under 2.5", "methods_and_checks": ["DFT, in supercells of 120 to 224 sites, with the screened hybrid HSE06, r²SCAN with 1/ε∞ of exact exchange (DD-r²SCAN), the middle-range hybrid HISS and plain r²SCAN. Each has its own band edges and its own curves, along the line between the two charges' minima. A small v is a vacancy. These missed their lab check: half of 16 in HSE06 were 0.12 to 2.3 eV where the measured activation energy is under 0.09, so a high one doesn't show that the real capture is slow."], "members": [{"member": "Be_Ga", "note": "Its own record has further notes."}, {"member": "Be_Ga–v_Ga", "note": "Its own record has further notes. HSE06's is 0.9 to 2.0, by whether the extension is straight or follows the carrier's eigenvalue, whose 0.9 is usually the nearer. HISS's rests on an extended curve. In HSE06 and HISS Be_Ga–v_Ga(-1) changes its electronic state on the way to the conduction band, probably as its remaining hole hops to the carrier's atom."}, {"member": "Be_Ga–Be_Ga", "note": "0 is never the stable charge. Its own record has further notes. HSE06's, DD-r²SCAN's and HISS's rest on an extended curve.", "DD-r²SCAN": 0.07}, {"member": "B_Ga–Be_Ga", "note": "Its own record has further notes.", "HSE06": 0.81, "HISS": 1.27, "r²SCAN": 0.51}, {"member": "Be_Ga–F_N", "note": "0 is never the stable charge.", "HSE06": 0.07, "DD-r²SCAN": 0.03, "HISS": 0.02}, {"member": "Be_Ga–F_i", "note": "Its own record has further notes."}, {"member": "Be_Ga–Mg_Ga", "note": "0 is never the stable charge. Its own record has further notes. HSE06's and DD-r²SCAN's rest on an extended curve. In HISS the carrier moves to other atoms on the way to the conduction band, and the curves follow it.", "HSE06": 0.06, "DD-r²SCAN": 0.01, "HISS": 0.02}, {"member": "Al_Ga–Be_Ga"}, {"member": "Be_Ga–P_N"}, {"member": "Be_Ga–Ca_Ga", "note": "Its own record has further notes. HSE06's and DD-r²SCAN's rest on an extended curve. In HISS the carrier moves to other atoms on the way to the conduction band, and the curves follow it.", "DD-r²SCAN": 0.09, "HISS": 0.08}, {"member": "Be_Ga–Sc_Ga"}, {"member": "Be_Ga–Mn_Ga", "note": "HSE06's, DD-r²SCAN's, HISS's and r²SCAN's rest on an extended curve.", "DD-r²SCAN": 0.7, "HISS": 1.11, "r²SCAN": 0.07}, {"member": "Be_Ga–Fe_Ga", "note": "Its own record has further notes."}, {"member": "Be_Ga–Zn_Ga", "note": "0 is never the stable charge. Its own record has further notes. HSE06's, DD-r²SCAN's and HISS's rest on an extended curve.", "DD-r²SCAN": 0.04}, {"member": "As_N–Be_Ga"}, {"member": "Be_Ga–Cd_Ga", "note": "0 is never the stable charge. Its own record has further notes. DD-r²SCAN's rests on an extended curve. In HISS the carrier moves to other atoms on the way to the conduction band, and the curves follow it.", "HSE06": 0.05, "DD-r²SCAN": 0.01, "HISS": 0.02}, {"member": "Be_Ga–In_Ga"}]}, {"quantity": "the classical barrier to capturing a hole, in eV, where the level is in the gap and the curves give one under 2.5", "methods_and_checks": ["DFT, in supercells of 120 to 224 sites, with the screened hybrid HSE06, r²SCAN with 1/ε∞ of exact exchange (DD-r²SCAN), the middle-range hybrid HISS and plain r²SCAN. Each has its own band edges and its own curves, along the line between the two charges' minima. A small v is a vacancy. These missed their lab check: half of 16 in HSE06 were 0.12 to 2.3 eV where the measured activation energy is under 0.09, so a high one doesn't show that the real capture is slow."], "members": [{"member": "Be_Ga", "note": "Its own record has further notes. HSE06's, DD-r²SCAN's and HISS's rest on an extended curve.", "HSE06": 0.09, "DD-r²SCAN": 0.04, "HISS": 0.04}, {"member": "Be_Ga–v_Ga", "note": "Its own record has further notes. HSE06's, DD-r²SCAN's, HISS's and r²SCAN's rest on an extended curve.", "r²SCAN": 0.01}, {"member": "Be_Ga–Be_Ga", "note": "0 is never the stable charge. Its own record has further notes."}, {"member": "B_Ga–Be_Ga", "note": "Its own record has further notes. HSE06's, DD-r²SCAN's, HISS's and r²SCAN's rest on an extended curve.", "HSE06": 0.02, "DD-r²SCAN": 0.0, "HISS": 0.0, "r²SCAN": 0.07}, {"member": "Be_Ga–F_N", "note": "0 is never the stable charge. DD-r²SCAN's, HISS's and r²SCAN's rest on an extended curve."}, {"member": "Be_Ga–F_i", "note": "Its own record has further notes.", "HSE06": 0.01, "DD-r²SCAN": 0.0, "HISS": 0.02, "r²SCAN": 0.05}, {"member": "Be_Ga–Mg_Ga", "note": "0 is never the stable charge. Its own record has further notes. HSE06's and DD-r²SCAN's rest on an extended curve."}, {"member": "Al_Ga–Be_Ga", "note": "HSE06's, DD-r²SCAN's and HISS's rest on an extended curve.", "HSE06": 0.09, "DD-r²SCAN": 0.04, "HISS": 0.04}, {"member": "Be_Ga–P_N", "note": "HSE06's, DD-r²SCAN's, HISS's and r²SCAN's rest on an extended curve.", "r²SCAN": 0.09}, {"member": "Be_Ga–Ca_Ga", "note": "Its own record has further notes. r²SCAN's rests on an extended curve."}, {"member": "Be_Ga–Sc_Ga", "note": "HSE06's, DD-r²SCAN's and HISS's rest on an extended curve.", "HSE06": 0.09, "DD-r²SCAN": 0.03, "HISS": 0.04}, {"member": "Be_Ga–Mn_Ga", "note": "HSE06's, DD-r²SCAN's, HISS's and r²SCAN's rest on an extended curve."}, {"member": "Be_Ga–Fe_Ga", "note": "Its own record has further notes. HSE06's, DD-r²SCAN's, HISS's and r²SCAN's rest on an extended curve.", "HSE06": 0.01, "DD-r²SCAN": 0.01, "HISS": 0.0, "r²SCAN": 0.01}, {"member": "Be_Ga–Zn_Ga", "note": "0 is never the stable charge. Its own record has further notes. HSE06's is 0.2 to 0.4, by where the extension begins."}, {"member": "As_N–Be_Ga", "note": "HSE06's, DD-r²SCAN's, HISS's and r²SCAN's rest on an extended curve."}, {"member": "Be_Ga–Cd_Ga", "note": "0 is never the stable charge. Its own record has further notes.", "DD-r²SCAN": 0.07}, {"member": "Be_Ga–In_Ga", "note": "HSE06's, DD-r²SCAN's and HISS's rest on an extended curve.", "HSE06": 0.08, "DD-r²SCAN": 0.03, "HISS": 0.04}]}]}